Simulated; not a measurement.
{"formula": "ThAl4C4", "space_group": "I4/m", "property": "band gap", "method": {"name": "HSE06, without phonons or spin–orbit coupling, but for the values that name the coupling", "program": "dft"}, "notes": ["HSE06's band edges were sought on its k-mesh, at points where the ground state's bands lie at or near their edges, and where its own levels pointed to a narrower gap. So a place that symmetry doesn't fix is usually taken from those bands, and is only rough.", "The change that spin–orbit coupling makes to the gap is from HSE06 made self-consistent with it.", "Coordinates of k are in the reciprocal axes of the conventional cell."], "structure": {"cell": {"a": 8.223, "c": 3.333}, "sites": [["Th", "2a", 0, 0, 0], ["Al", "8h", 0.1798, 0.3584, 0], ["C", "8h", 0.2475, 0.5892, 0]], "relaxed_in": "r²SCAN", "starting_structure": "a calculated one from the Materials Project"}, "values": {"band_gap_eV": 0.41, "gap_type": "indirect", "valence_top_at": "Γ", "conduction_bottom_at": "near k = (0.05, 0.62, 0)", "least_direct_gap_eV": 0.83, "least_direct_gap_at": "near k = (0.07, 0.56, 0)", "band_gap_with_spin_orbit_eV": 0.36, "least_direct_gap_with_spin_orbit_eV": 0.83}, "ground_state": {"method": "r²SCAN", "program": "dft", "energy_above_hull_meV_per_atom": 0, "band_gap_eV": 0.18, "band_gap_with_spin_orbit_eV": 0.13, "magnetic_order": "none"}, "notes_on_the_results": {"on_the_method": {"known_error": "In our tests on 27 semiconductors to which it gave under 1 eV, HSE06 missed the measured gap by 0.2 eV on average."}}, "run_times": {"this_property": ["HSE06 single point with band energies, 4 runs (9 atoms): from 7 s (45 k-points, bands at 2 k-points) to 23 s (192 k-points, bands at 2 k-points) on 16 vCPUs (AMD EPYC), summing to 67 s.", "HSE06+SOC single point with band energies (9 atoms, 45 k-points, bands at 2 k-points): 39 s on 16 vCPUs (AMD EPYC).", "Together these used 28 vCPU-minutes."]}}